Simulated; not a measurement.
{"formula": "NiSnGe", "space_group": "Pnma", "property": "band gap", "method": {"name": "HSE06, without phonons or spin–orbit coupling", "program": "dft", "known_error": "In our tests HSE06 closed several narrow gaps, of up to 0.3 eV, and an optical one of 0.75 eV. A zero can also be false where the real crystal has a lower symmetry."}, "notes": ["The remaining notes are on the crystal's structure and ground state.", "r²SCAN puts grey tin, the reference for Sn, about 0.1 eV per atom too far below white tin, the metal (against the real difference in Mehl et al., arXiv:2010.07168). So a metal's formation energy can be about 0.1 eV too high for each Sn atom, as our fit to measured intermetallics also finds, with a wide scatter. That changes its energy above the hull only where elemental Sn is a competing phase."], "values": {"band_gap_eV": 0.0, "band_gap_with_spin_orbit_eV": null}, "structure": {"cell": {"a": 8.521, "b": 4.191, "c": 5.962}, "sites": [["Ni", "4c", 0.1164, 0.25, 0.2316], ["Sn", "4c", 0.3683, 0.25, 0.9943], ["Ge", "4c", 0.3781, 0.25, 0.4945]], "relaxed_in": "r²SCAN", "starting_structure": "a calculated one from the Alexandria database"}, "ground_state": {"method": "r²SCAN", "program": "dft", "energy_above_hull_meV_per_atom": 88, "band_gap_eV": 0.0, "band_gap_with_spin_orbit_eV": 0.0, "magnetic_order": "none"}, "notes_on_the_results": {"notes": ["HSE06 with spin–orbit coupling wasn't run, since so plain a metal would have no gap with it either."]}, "run_times": {"this_property": ["HSE06 single point with band energies (12 atoms, 108 k-points, bands at 9 k-points): 68 s on 16 vCPUs (Intel Xeon)."]}}